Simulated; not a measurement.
{"formula": "RbLaMgTe3", "space_group": "Cmcm", "property": "spin–orbit splittings at the band edges", "method": {"name": "r²SCAN with spin–orbit coupling", "program": "dft", "known_error": "In our tests on 11 semiconductors with no atom heavier than tellurium, r²SCAN's split-off energies were typically 5% under the measured ones (in Carrier and Wei, arXiv:cond-mat/0403409), while its gaps are usually too narrow, and its spin splittings have had only one test against measurement (Sakano et al., arXiv:1205.3005)."}, "notes": ["The bands, and so the gap, were made self-consistent with spin–orbit coupling, with no atom moved.", "The crystal has an inversion, which with time reversal keeps every level twofold, so no band's spins are split.", "Coordinates of k are in the reciprocal axes of the conventional cell.", "The remaining notes are on the crystal's structure and ground state.", "The gap in r²SCAN+rVV10 is typically 20 to 30% too narrow, by our tests.", "With spin–orbit coupling a gap in r²SCAN+rVV10 is usually too narrow, so it needn't be nearer the real one than the gap without."], "caution": "Some of these results are doubtful; see the notes after them.", "values": {"r²SCAN_gap_without_the_coupling_eV": 2.22, "r²SCAN_gap_with_the_coupling_eV": 2.01, "valence_top_at": "Γ", "conduction_bottom_at": "zone-boundary point k = (0, 1, 0)", "valence_spin_splitting_meV": 0, "valence_spin_splitting_coefficient_α_eV_Å": 0, "conduction_spin_splitting_meV": 0, "conduction_spin_splitting_coefficient_α_eV_Å": 0}, "structure": {"cell": {"a": 4.658, "b": 15.829, "c": 12.31}, "sites": [["Rb", "4c", 0, 0.2532, 0.25], ["La", "4a", 0, 0, 0], ["Mg", "4c", 0, 0.537, 0.25], ["Te", "4c", 0, 0.9329, 0.25], ["Te", "8f", 0, 0.3672, 0.5625]], "relaxed_in": "r²SCAN+rVV10", "starting_structure": "a calculated one from the Alexandria database"}, "ground_state": {"method": "r²SCAN+rVV10", "program": "dft", "energy_above_hull_meV_per_atom": 16, "magnetic_order": "none"}, "notes_on_the_results": {"notes": ["Without the coupling, the valence edge at Γ has three levels within 117 meV. With it, the second pair of levels there lies 32 meV lower than the first, and the third 148 meV lower. The closest fit to one threefold level has a split-off energy of 75 meV. That doesn't count as a value, since without the coupling another level lies only 9.5 meV beyond them, and may be among those pairs.", "Without the coupling, the conduction edge isn't a threefold level that lies clear of the other bands, so it gets no split-off energy."]}, "run_times": {"this_property": ["r²SCAN single point, 2 runs (12 atoms): 15 s (24 k-points) and 28 s (96 k-points) on 4 vCPUs (Intel Xeon).", "r²SCAN single point with band energies (12 atoms, 24 k-points, bands at 44 k-points): 11 s on 16 vCPUs (Intel Xeon).", "r²SCAN single point with band energies (12 atoms, 24 k-points, bands at 23 k-points): 23 s on 4 vCPUs (Intel Xeon).", "r²SCAN+SOC single point with band energies (12 atoms, 24 k-points, with a search for the band edges over many further k-points): 37 s on 16 vCPUs (Intel Xeon).", "Together these used 17 vCPU-minutes."]}}